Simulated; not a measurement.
{"formula": "Ti4WIr3", "space_group": "I4/mmm", "property": "electron–phonon coupling and superconductivity", "method": {"name": "Harmonic phonons and their coupling to the electrons by linear response in r²SCAN, without spin–orbit coupling, and then the isotropic Eliashberg equations, with an assumed μ* of 0.13, the conventional value (arXiv:cond-mat/9604124), which we take at the phonons' root mean square energy", "program": "dft", "known_error": "In our tests on 39 superconductors it gave 0.3 to 5.5 times the measured transition temperature, and typically 1.3 times, on 20 its λ was typically 1.5 times the value inferred from experiment, and a few metals that hardly superconduct, or don't, got transitions of up to 12 K."}, "notes": ["The mesh of phonons stands for a supercell 11 Å wide. The electrons' smearing of 0.4 eV, with which the phonons were calculated, can hide a weak charge-density wave. For the sums over the Fermi surface, the phonons and their coupling were interpolated onto a much denser mesh.", "Spin–orbit coupling is left out, which may matter with W and Ir.", "Our own script gets the gap at 0 K, which is Δ and not 2Δ, from the isotropic transition by Mitrović's fit, the coherence length from that gap, and the penetration depth from λ and the plasma energy, as means over directions for a crystal without defects."], "caution": "Some of these results are doubtful; see the notes after them.", "values": {"electron_phonon_coupling_lambda": 0.46, "lambda_by_the_element_that_moves": {"Ti": 0.13, "W": 0.03, "Ir": 0.3}, "three_lowest_branches_share_of_lambda_percent": 41, "most_strongly_coupled_share_of_the_zone_that_gives_half_of_lambda_percent": 36, "superconducting_temperature_K": 0.61, "superconducting_temperature_at_other_mu_star_K": {"0.10": 1.2, "0.16": 0.27}, "superconducting_temperature_anisotropic_K": 0.77, "superconducting_temperature_by_mcmillans_formula_K": 0.73, "superconducting_temperature_by_allen_and_dynes_formula_K": 0.74, "superconducting_gap_meV": 0.093, "london_penetration_depth_nm": 60, "coherence_length_nm": 640, "sommerfeld_coefficient_with_phonon_enhancement_mJ_per_K2_per_mol_of_formula_units": 14, "states_of_both_spins_at_fermi_level_per_eV_per_atom": 0.52, "plasma_energy_eV": 3.9, "root_mean_square_fermi_speed_1e6_m_per_s": 0.41, "coupling_weighted_logarithmic_mean_phonon_energy_meV": 14, "coupling_weighted_root_mean_square_phonon_energy_meV": 19, "lambda_times_mean_square_phonon_energy_meV2": 170, "phonon_energy_below_which_half_of_lambda_lies_meV": 13, "highest_phonon_energy_meV": 44}, "structure": {"cell": {"a": 4.414, "c": 12.306}, "sites": [["Ti", "8g", 0, 0.5, 0.1243], ["W", "2a", 0, 0, 0], ["Ir", "2b", 0, 0, 0.5], ["Ir", "4e", 0, 0, 0.2524]], "relaxed_in": "r²SCAN", "starting_structure": "a calculated one from the Alexandria database"}, "ground_state": {"method": "r²SCAN", "program": "dft", "energy_above_hull_meV_per_atom": 0, "magnetic_order": "none"}, "notes_on_the_results": {"notes": ["The anisotropic transition temperature is from equations that let the gap vary over the Fermi surface, and follow the density of states away from the Fermi level. At a quarter of that temperature, the middle 90% of the states at the Fermi level have gaps of 0.065 to 0.152 meV, a spread of 81% of their mean. With a transition under 1 K, that spread is unsure, and isn't among the values.", "With an eighth of the points on the mesh for the Fermi surface, λ comes out 3% higher, and the transition 0.1 K higher. The full mesh's density of states is within 3% of the converged one. The phonons' own mesh wasn't refined. The phonons were calculated directly at none of the wavevectors that would double the primitive cell, so an instability there could be missed."]}, "run_times": {"this_property": ["r²SCAN single point, 2 runs (8 atoms): 4 s (75 k-points) and 8 s (800 k-points) on 4 vCPUs.", "r²SCAN relaxation (8 atoms, 288 k-points, 3 steps): 10 s on 4 vCPUs (Intel Xeon 6975P-C).", "r²SCAN DFPT electron–phonon coupling with its ground state, Boltzmann resistivity and Eliashberg equations (8 atoms, 243 k-points, 9-point q-mesh, 4,608-point fine k- and q-mesh): 12 min on 60 vCPUs (AMD EPYC).", "Together these used 12 vCPU-hours."]}}